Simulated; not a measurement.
{"formula": "NaBa3TaO6", "space_group": "R-3c", "property": "lattice thermal conductivity", "of": {"temperature_K": 600}, "method": {"name": "the phonons' Boltzmann equation with three-phonon, four-phonon and isotope scattering, and wave-like tunnelling between branches, on forces from r²SCAN", "program": "The DFT code, phono3py 4.13 and FourPhonon 1.3, with our own scripts for the force constants", "known_error": "In our test of r²SCAN near 300 K on 7 crystals with such strongly damped phonons, it was typically a factor of 1.4 from the measured value, and mostly too low."}, "notes": ["The crystal is taken as perfectly ordered, and any mixing of its elements on one kind of site, as in a solid solution, would usually lower the conductivity, and greatly if their masses differ widely.", "The conductivity is a mean over directions, for the perfect lattice as it is at 0 K, whether or not that survives to this temperature.", "The force constants were fitted to the forces in 64 randomly displaced supercells, with Born charges found by perturbation theory with r²SCAN.", "The strongest bonds set the cubic forces' share, which says little of a loosely held atom.", "The carriers' medians are weighted by the heat that each mode carries, and that of the free path needn't be the product of the other two. These medians follow whichever modes still carry the heat, so more scattering can raise them.", "Branches are counted from the lowest at each wavevector.", "The phonons' mesh has 375 wavevectors, and a listed mode's share of the heat is that of all its equivalent wavevectors together. The modes nearest Γ also stand for the longer waves that the mesh misses, so their shares, and those of the lowest frequencies, depend on the mesh.", "Tunnelling between branches is in the conductivity, and is left out of the shares of the heat and of the medians.", "Wavevectors q are in the reciprocal axes of the conventional cell.", "The values leave out spin–orbit coupling.", "The remaining notes are on the crystal's structure and ground state.", "In a wide-gap oxide of Ti, V, Nb, Ta, Mo or W, the gap in r²SCAN is typically 0 to 15% below the measured edge of absorption, by our tests."], "caution": "Some of these results are doubtful; see the notes after them.", "values": {"conductivity_W_per_m_K": 1.9, "conductivity_by_axis_W_per_m_K": {"a": 1.9, "b": 1.9, "c": 2.0}, "isotopically_pure_conductivity_W_per_m_K": 1.9, "conductivity_in_100_nm_grains_W_per_m_K": 1.6, "conductivity_by_axis_within_one_100_nm_grain_W_per_m_K": {"a": 1.6, "b": 1.6, "c": 1.7}, "frequency_below_which_heat_is_carried_in_100_nm_grains_cm-1": {"50%": 53, "90%": 235}, "percent_of_heat_by_the_lowest_three_branches_in_100_nm_grains": 65, "lattice_thermal_diffusivity_mm2_per_s": 0.8, "isochoric_heat_capacity_MJ_per_m3_K": 2.39, "heat_carriers": {"median_free_path_nm": 16, "median_speed_km_per_s": 2.4, "median_lifetime_ps": 6.1, "percent_of_heat_capacity_that_carries_half_the_heat": 0.71}, "frequency_below_which_heat_is_carried_cm-1": {"50%": 45, "90%": 154}, "percent_of_heat_by_frequency_cm-1": {"0 to 50": 55, "50 to 100": 25, "100 to 150": 10, "150 to 200": 2, "200 to 250": 1, "250 to 300": 1, "300 to 350": 2, "over 350": 5}, "percent_of_heat_by_branch": {"1": 20, "2": 25, "3": 28, "4": 2, "5": 1, "6": 1, "7 to 66": 24}, "modes_that_carry_the_most_heat": [{"branch": 3, "at": "q = (1/5, 0, 0)", "equivalent_wavevectors": 6, "frequency_cm-1": 37, "speed_km_per_s": 4.8, "lifetime_ps": 12, "percent_of_heat": 7.2}, {"branch": 3, "at": "q = (0, 0, 1/5)", "equivalent_wavevectors": 2, "frequency_cm-1": 27, "speed_km_per_s": 4.7, "lifetime_ps": 33, "percent_of_heat": 4.5}, {"branch": 2, "at": "q = (1/5, 0, 0)", "equivalent_wavevectors": 6, "frequency_cm-1": 19, "speed_km_per_s": 2.6, "lifetime_ps": 23, "percent_of_heat": 3.7}, {"branch": 3, "at": "q = (1/5, 0, 1/5)", "equivalent_wavevectors": 6, "frequency_cm-1": 43, "speed_km_per_s": 4.4, "lifetime_ps": 9.6, "percent_of_heat": 3.6}, {"branch": 3, "at": "q = (0, 1/5, 1/5)", "equivalent_wavevectors": 6, "frequency_cm-1": 44, "speed_km_per_s": 4.5, "lifetime_ps": 8.5, "percent_of_heat": 3.4}, {"branch": 2, "at": "q = (1/5, 0, 1/5)", "equivalent_wavevectors": 6, "frequency_cm-1": 26, "speed_km_per_s": 2.8, "lifetime_ps": 21, "percent_of_heat": 3.1}, {"branch": 2, "at": "q = (0, 1/5, 1/5)", "equivalent_wavevectors": 6, "frequency_cm-1": 26, "speed_km_per_s": 2.7, "lifetime_ps": 21, "percent_of_heat": 3.0}, {"branch": 1, "at": "q = (1/5, 0, 0)", "equivalent_wavevectors": 6, "frequency_cm-1": 18, "speed_km_per_s": 2.4, "lifetime_ps": 14, "percent_of_heat": 1.9}], "heat_capacity_weighted_anharmonic_linewidth_percent_of_frequency": 6.3, "cubic_forces_at_classical_thermal_displacements_percent_of_harmonic": 25, "four_phonon_percent_of_heat_carrying_phonons_scattering": 11, "tunnelling_percent_of_conductivity": 23}, "structure": {"cell": {"a": 10.296, "c": 11.936}, "sites": [["Na", "6a", 0, 0, 0.25], ["Ba", "18e", 0.3513, 0, 0.25], ["Ta", "6b", 0, 0, 0], ["O", "36f", 0.0202, 0.1683, 0.4021]], "relaxed_in": "r²SCAN", "starting_structure": "a calculated one from the Materials Project"}, "ground_state": {"method": "r²SCAN", "program": "dft", "energy_above_hull_meV_per_atom": 0, "magnetic_order": "none"}, "notes_on_the_results": {"notes": ["The conductivity would be 11% higher without four-phonon scattering, and unchanged in the relaxation-time approximation.", "Our own correction for the longest sound waves, which phono3py's mesh samples poorly, gives 11% of the conductivity.", "The grains' walls are taken to scatter every phonon. The conductivity in grains includes 0.45 W/(m K) of tunnelling, which was calculated again with the walls' scattering added to the modes' widths. The values by axis within one grain include tunnelling.", "Tunnelling isn't calculated again for the mean values without four-phonon scattering and with one isotope of each element, but is held at 0.45 W/(m K).", "By the fitted force constants, the lowest optical mode at Γ is 75 cm⁻¹, moving the atoms mostly perpendicular to c, with 90% of its kinetic energy on Ba; and the lowest mode of the waves that double the cell, at q = (0, 1/2, 1), is 56 cm⁻¹, moving the atoms mostly perpendicular to c, with 62% of its kinetic energy on Ba and 28% on Ta. A mode can be low because its atoms are heavy, so these shares needn't show which atom is held most loosely.", "At 600 K its phonons are strongly damped. Heat then also shifts their frequencies, which is left out, and can change the value by a third or more.", "A separate calculation of its harmonic spectrum, by frozen waves, found no imaginary mode at its own wavevectors."]}, "run_times": {"this_property": ["Drawing of randomly displaced supercells: 2 s on 4 vCPUs (AMD EPYC).", "r²SCAN single point, 68 runs: from 7 s (66 atoms, 4 k-points) to 46 s (110 atoms, 2×2×2 k-mesh) on 16 vCPUs (AMD EPYC), summing to 17 min.", "r²SCAN DFPT permittivity and Born charges with their ground state (22 atoms, 32 k-points, further k-points of its own for the field's response): 14 s on 16 vCPUs (AMD EPYC).", "phono3py and FourPhonon, phonon Boltzmann transport with three-phonon scattering and randomly sampled four-phonon processes, after a fit of force constants to given forces (22 atoms, 375 three-phonon q-points): 5.8 min on 16 vCPUs (Intel Xeon).", "Together these used 6.1 vCPU-hours."]}}